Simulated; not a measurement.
{"formula": "BaCl2", "space_group": "Pnma", "property": "orbital make-up of the electronic states", "method": {"name": "r²SCAN+rVV10, with Löwdin's projections of the states", "program": "our DFT code", "known_error": "In our tests on 61 crystals, our DFT code and VASP agreed within 0.05 eV on a centre and 1 point on a share nine times in ten, but another choice of orbitals often changes a share by 10 to 60% of itself, and typically moves a centre by 0.1 eV, or by 0.3 for an early metal's d and 0.7 for a metal's p."}, "notes": ["Our DFT code projects the states on free atoms' orbitals, made orthogonal by Löwdin's method, and our own script averages over energy, so counts and shares are approximate.", "A shell's centre is the mean energy of the middle 80% of its filled states, over all its element's atoms, and its marks are the means around their 10% and 90% points. Its count includes its share of the bonds, so a formally empty shell has one too.", "Energies are from the valence-band top, and states are counted down to −17 eV. A shell may have gaps between its marks, so its centre is a mean and needn't be a level. Weight in a distant band can pull a mark far out, and the centre too.", "The shares of the highest filled and the lowest empty state are means over any states that are degenerate with them. Those within 0.3 eV can differ, since a flatter band nearby can outweigh that state.", "The rest of the states lies in shells that aren't named, such as most elements' outer s, or in no orbital, as between the atoms. Most metals' empty p shells aren't projected on, so their neighbours' counts and shares take in part of that weight.", "The empty d shell of Ba is projected on for the shares, and not for the counts.", "The d shell of Ba is wide enough to take in part of the neighbours' states, so its weight in the filled states can be too high.", "These states are calculated without spin–orbit coupling, which would split Ba 5p.", "The remaining notes are on the crystal's structure and ground state.", "The gap of a halide in r²SCAN+rVV10 is typically 25 to 35% too narrow, by our tests."], "values": {"filled_shells": {"Ba 5p": {"electrons_per_atom": 6.0, "centre_eV": -10.35, "lower_mark_eV": -10.7, "upper_mark_eV": -10.0}, "Cl 3p": {"electrons_per_atom": 5.8, "centre_eV": -1.02, "lower_mark_eV": -1.9, "upper_mark_eV": -0.2}}, "shares_within_0.3_eV_of_the_valence_band_top_percent": {"Cl 3p": 97, "Ba 5d": 2, "the rest": 2}, "shares_within_0.3_eV_of_the_conduction_band_bottom_percent": {"Ba 5d": 84, "Cl 3p": 2, "the rest": 14}, "shares_of_the_highest_filled_state_percent": {"Cl 3p": 97, "Ba 5d": 1, "the rest": 1}, "shares_of_the_lowest_empty_state_percent": {"Ba 5d": 84, "Cl 3p": 1, "the rest": 15}}, "structure": {"cell": {"a": 7.823, "b": 4.704, "c": 9.423}, "sites": [["Ba", "4c", 0.2486, 0.25, 0.1195], ["Cl", "4c", 0.0306, 0.25, 0.8284], ["Cl", "4c", 0.1435, 0.25, 0.4315]], "relaxed_in": "r²SCAN+rVV10", "starting_structure": "a measured one from the Crystallography Open Database"}, "ground_state": {"method": "r²SCAN+rVV10", "program": "our DFT code", "energy_above_hull_meV_per_atom": 0, "magnetic_order": "none"}, "notes_on_the_results": {"notes": ["The highest energy at which Ba 5p holds most of the states is −9.85 eV, and the next band begins 7.55 eV above that."]}, "run_times": {"this_property": ["Our DFT code, r²SCAN+rVV10 single point with density of states, 2 runs (12 atoms, 72 k-points, 504-point k-mesh for the density of states): 21 to 22 s each on 16 vCPUs (AMD EPYC).", "Of these, the runs added for the analysis of the shells (methods run: r²SCAN+rVV10) used 5.6 vCPU-minutes.", "Of these, the runs added for the analysis of the band edges (methods run: r²SCAN+rVV10) used 5.9 vCPU-minutes.", "A calculation may also rest on runs that weren't added for it."]}}